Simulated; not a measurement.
{"formula": "La3CuSiS7", "space_group": "P6_3", "property": "electric field gradients and quadrupole couplings", "method": {"name": "r²SCAN", "program": "dft", "known_error": "In our tests on 74 crystals, 83 quadrupole couplings of various elements lay typically 10% from the measured ones, and within 25% four times in five, though small ones can be far off."}, "notes": ["The gradients are for atoms at rest. Vzz is the tensor's principal value of largest size. A coupling is the size of eQVzz/h, for the isotope's tabulated quadrupole moment Q (Stone, IAEA, INDC(NDS)-0833, 2021). A site's number counts its element's sites in the structure's order.", "The remaining notes are on the crystal's structure and ground state.", "r²SCAN puts Cu's and Ag's filled d levels too high, so such a compound's gap is typically 0.6 to 1.1 eV too narrow, and can close."], "caution": "Some of these results are doubtful; see the notes after them.", "structure": {"cell": {"a": 10.358, "c": 5.851}, "sites": [["La", "6c", 0.1233, 0.3568, 0], ["Cu", "2a", 0, 0, 0.0223], ["Si", "2b", "1/3", "2/3", 0.4138], ["S", "2b", "1/3", "2/3", 0.7732], ["S", "6c", 0.0843, 0.2466, 0.5135], ["S", "6c", 0.1161, 0.5899, 0.2752]], "relaxed_in": "r²SCAN", "starting_structure": "a calculated one from the Materials Project"}, "values": {"sites": {"La": {"Vzz_1e21_V_per_m2": -8.78, "asymmetry": 0.93, "isotope": "139La", "quadrupole_coupling_size_MHz": 43.7, "highest_NQR_line_MHz": 8.49}, "Cu": {"Vzz_1e21_V_per_m2": 7.91, "asymmetry": 0.0, "Vzz_axis": "along c", "isotope": "63Cu", "quadrupole_coupling_size_MHz": 42.1, "highest_NQR_line_MHz": 21.0}, "Si": {"Vzz_1e21_V_per_m2": -0.88, "asymmetry": 0.0}, "S1": {"Vzz_1e21_V_per_m2": 9.56, "asymmetry": 0.0, "isotope": "33S", "quadrupole_coupling_size_MHz": 16.0, "highest_NQR_line_MHz": 8.02}, "S2": {"Vzz_1e21_V_per_m2": 3.26, "asymmetry": 0.7, "isotope": "33S", "quadrupole_coupling_size_MHz": 5.46, "highest_NQR_line_MHz": 2.95}, "S3": {"Vzz_1e21_V_per_m2": 9.96, "asymmetry": 0.07, "isotope": "33S", "quadrupole_coupling_size_MHz": 16.7, "highest_NQR_line_MHz": 8.37}}}, "ground_state": {"method": "r²SCAN", "program": "dft", "energy_above_hull_meV_per_atom": 0, "magnetic_order": "none"}, "notes_on_the_results": {"notes": ["By Löwdin's projections, Cu's d orbitals hold 9.74 electrons, and dxy + dx²−y² − (dxz + dyz)/2 − dz² is −0.11, with z along the axis of Vzz. These counts move charge from anions to cations, so they compare only between sites with like neighbours, and to about 0.03 electron. A positive imbalance makes Vzz more positive, but uneven p orbitals, which aren't counted, often outweigh it.", "Where the asymmetry is near 1, Vzz's sign and axis say little."]}, "run_times": {"this_property": ["r²SCAN single point with electric field gradients (24 atoms, 112 k-points): 11 s on 16 vCPUs (AMD EPYC).", "r²SCAN single point (24 atoms, 112 k-points): 21 s on 16 vCPUs (AMD EPYC).", "Together these used 8.5 vCPU-minutes."]}}